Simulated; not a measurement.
{"material": "amorphous Ge₂₅As₁₅Te₆₀", "nominal_atomic_percent": {"As": 15.0, "Ge": 25.0, "Te": 60.0}, "how_its_cells_were_made": "A learned potential (a NEP) cooled 6 melts of about 100 atoms (starting temperature 1200 K) at 0.7 K/ps, under 0.3 GPa, and another, PET-MAD, annealed them. VASP, in r²SCAN+rVV10 without spin, then relaxed each glass's atoms and volume at 0 K. The melts were cooled under a load, which was chosen to bring six trial glasses near their measured densities. So fast a quench leaves more disorder than a real glass has, and the composition may really crystallise or unmix.", "cell": "Number 5 of 6. One cell's values scatter about the glass's.", "atoms_in_the_cell": {"As": 14, "Ge": 24, "Te": 58}, "structure": {"method": "A learned potential's quench, last relaxed in r²SCAN+rVV10 by our DFT code.", "cubic_cell_side_angstrom": 14.707, "positions_angstrom": {"As": [[0.98, 3.76, 3.09], [4.12, 4.99, 11.39], [7.19, 0.24, 1.34], [11.62, 6.31, 1.91], [4.07, 4.85, 4.73], [2.23, 6.51, 8.85], [0.67, 5.55, 7.18], [5.26, 11.99, 12.26], [6.45, 0.21, 9.14], [3.5, 13.47, 11.23], [5.35, 9.69, 1.91], [7.47, 6.2, 12.59], [2.14, 4.78, 12.94], [5.57, 4.83, 13.45]], "Ge": [[6.1, 7.98, 13.69], [12.46, 12.74, 1.72], [0.19, 5.15, 11.4], [12.55, 8.01, 9.67], [11.26, 2.78, 8.41], [4.84, 14.46, 7.28], [6.59, 12.07, 4.45], [2.22, 2.36, 12.51], [11.89, 6.28, 6.83], [12.72, 11.9, 9.85], [0.95, 6.22, 2.86], [9.2, 13.97, 2.34], [9.97, 10.12, 2.22], [8.26, 3.17, 0.31], [1.1, 14.56, 6.11], [9.03, 12.73, 10.79], [1.07, 11.92, 1.71], [9.06, 7.97, 3.71], [0.33, 13.17, 9.15], [4.85, 8.75, 9.9], [13.45, 5.56, 0.33], [2.29, 13.62, 13.37], [8.05, 5.46, 5.99], [13.76, 9.31, 2.3]], "Te": [[9.29, 3.03, 6.3], [6.63, 9.36, 4.27], [0.73, 7.27, 0.48], [0.31, 12.17, 6.63], [13.96, 1.75, 5.97], [7.4, 5.84, 3.5], [10.83, 6.04, 9.43], [14.67, 3.75, 9.11], [12.08, 10.96, 3.78], [9.49, 7.64, 6.42], [13.9, 11.1, 0.01], [6.55, 2.44, 13.15], [11.34, 8.51, 0.49], [11.19, 11.22, 7.78], [6.56, 2.65, 8.08], [11.87, 0.42, 7.19], [13.15, 9.34, 7.43], [11.89, 9.83, 11.51], [3.07, 11.62, 0.1], [5.16, 1.49, 5.38], [6.11, 11.05, 9.94], [2.84, 7.2, 4.33], [11.37, 13.62, 11.42], [11.04, 1.12, 2.5], [10.48, 1.74, 14.59], [13.31, 7.04, 3.89], [10.03, 12.34, 0.43], [3.17, 8.73, 7.87], [6.93, 7.25, 9.35], [3.0, 1.08, 14.63], [8.21, 3.98, 10.13], [14.37, 13.74, 13.16], [14.42, 3.21, 0.87], [3.52, 3.69, 2.42], [0.47, 7.65, 10.58], [0.2, 14.23, 2.55], [12.55, 5.26, 12.61], [4.83, 7.21, 1.13], [4.81, 12.02, 6.38], [8.46, 13.48, 8.31], [7.26, 2.53, 2.67], [5.6, 13.13, 2.21], [3.87, 8.37, 12.29], [1.38, 10.19, 3.57], [7.17, 10.11, 0.04], [8.98, 5.67, 14.7], [2.51, 3.71, 6.54], [2.58, 0.17, 4.01], [5.76, 5.86, 7.24], [11.46, 4.24, 5.04], [4.1, 2.43, 10.72], [8.96, 13.06, 4.78], [2.48, 0.4, 8.28], [9.91, 1.85, 10.59], [8.96, 10.08, 10.98], [0.08, 1.35, 11.44], [2.1, 11.48, 10.32], [7.29, 13.68, 12.52]]}}, "density": {"method": "The volume that VASP's r²SCAN+rVV10 gave after the learned potential's quench.", "known_error": "It was about 4% under the measured density in 32 chalcogenide glasses and films.", "g_per_cm3": 5.32}, "thermal_conductivity": {"method": "Calculated by the harmonic theory of Allen and Feldman, in r²SCAN+rVV10 without spin, by our plane-wave PAW DFT code. That relaxed the cell's atoms again at its volume, to 0.003 eV/Å, and found its force constants by perturbation theory, at 300 eV and Γ. They were interpolated to 4×4×4 wavevectors. The long-ranged forces of the Born charges are left out in this cell, and the levels there are smeared by 0.05 eV. A mode's diffusivity sums its couplings to the others by the heat flux, and we gave that sum's delta function a Gaussian's standard deviation of 0.31 meV, which is four spacings of the lower half of the modes. The modes have Bose–Einstein statistics, and the structure is frozen at every temperature. Anharmonicity, the long free paths of sound waves, any electrons' heat and a film's interfaces are left out.", "known_error": "It usually reads low, and it failed its check on changes. For about 35 chalcogenide glasses and films at room temperature, it gave a median of about 0.75 of the measured value, and 0.6 to 1.15 for eight in ten. Most bulk selenides read about 0.7, as did Ge₂Sb₂Te₅, the best-measured film, while one laboratory's films and two Te-rich glasses mostly read high. It followed the changes among bulk Ge–Ga–Se glasses, but among like tellurides it did worse than assuming none. Other temperatures are unchecked, and many such glasses soften or crystallise below 600 K.", "at_300_k_w_per_m_k": 0.124, "along_x_y_and_z_at_300_k_w_per_m_k": [0.122, 0.141, 0.109], "by_temperature_w_per_m_k": {"100 K": 0.117, "150 K": 0.121, "200 K": 0.123, "250 K": 0.124, "300 K": 0.124, "400 K": 0.125, "500 K": 0.125, "600 K": 0.125}, "notes_on_the_results": {"cautions": ["Its response to a field was very uneven, or off by over 10% by the program's estimate, so it was run again without the field."]}}, "run_times": ["r²SCAN+rVV10 relaxation, perturbation theory with a field and Allen–Feldman sums in our DFT code (96 atoms): 1,106 s on 16 vCPUs (AMD EPYC).", "r²SCAN+rVV10 relaxation, perturbation theory and Allen–Feldman sums in our DFT code (96 atoms): 964 s on 16 vCPUs (AMD EPYC)."]}